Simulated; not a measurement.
{"material": "amorphous Si₀.₇Ti₀.₃O₂ on InP", "family": "amorphous insulators on silicon, germanium and other cubic channels", "design": {"channel": "InP", "host": "Si", "guest": "Ti", "share": 0.3, "nitrogen": 0}, "what": "one periodic stack of amorphous Si₀.₇Ti₀.₃O₂ and InP(001), with two interfaces", "formula": "In48Ti15O112P40Si35", "method": "A stack is periodic, with two abrupt interfaces on InP(001), and has no native oxide, interlayer, hydrogen or fixed charge. Both of the channel's faces end in In. The insulator has just enough extra anions to take the electrons of the faces' cut bonds. The insulator was melted and quenched between the faces by the learned potential PET-MAD, with every mass set to 25 u, under restraints that keep the channel whole, its back bonds free of anions, the anions apart and the film unpolarised. Then r²SCAN relaxed it for up to about eight steps at one k-point, with the channel's inner planes held, and lined up the two sides by the potentials at their atoms. The insulator's edges are medians over 6 cells of the glass alone, which PET-MAD quenched and r²SCAN relaxed. They are from PBE0 with 1/ε∞ of exact exchange, in one snapshot of PET-MAD's zero-point and 300 K vibrations. The channel's edges are HSE06's at r²SCAN's lattice, with the valence edge raised as spin–orbit coupling raises r²SCAN's. The code is our DFT code, but for the channel's lattice and spin–orbit shift and the glass's ε∞, which are VASP's.", "check_against_measurements": {"summary": "This method failed its check, against internal photoemission from one group on 12 channels and photoemission from seven groups on silicon. Between channels, a change in the insulator's conduction edge over the channel's valence edge was 0.68 eV off (root mean square), where 0.5 was allowed and predicting no change gives 0.70. A change of insulator was 0.69 eV off for electrons, against 0.64, and 0.87 for holes, against 0.92. Without silica, both were about twice as far off as predicting no change. Against internal photoemission, the conduction edges of insulators other than silica lay 0.5 eV too low on silicon, on average, and 0.5 eV too high on germanium. Barriers for holes were 0.7 eV too high on average, and Al₂O₃'s and HfO₂'s on silicon 0.9 to 2.3 eV too high. Nine of the alloy channels weren't compared, SiGe among them. The channel's gap, which the barrier for electrons subtracts, is unchecked, as are the density, the permittivity and the bonds.", "properties": {}}, "caveats": ["The potential feels no long-range field, and it sets where the ions near the interface end up, and so the interface's dipole. Melting eight pairs again in r²SCAN moved their mean barriers by up to 0.7 eV, and the standard errors leave that out.", "A stack has a gap if r²SCAN gives it over 0.3 eV at its one k-point. The others are averaged in, and the mean is unsound if they are the majority.", "By our own rule, a cell is partly crystallised if its cations' strongest Bragg peak is over half a perfect crystal's. Glassy ones have 0.15 to 0.4 of it, and some lie between.", "The hybrid's gaps of these glasses can miss those of real films by about 2 eV either way. Silica's is 9.9 eV against a measured 8.9 (Afanas'ev and Stesmans, 2000)."], "this_stack": {"electron_barrier_ev": 2.254, "hole_barrier_ev": 3.629, "r2scan_gap_at_one_k_point_ev": 1.742}, "mean_of_all_stacks": {"electron_barrier_ev": 2.582, "hole_barrier_ev": 3.3, "percent_with_a_gap": 100.0}, "partly_crystallised": false, "strongest_bragg_peak_of_the_cations": 0.189, "mean_atom_of_the_channel_faces": {"bonds_to_insulator_anions": 2.625, "bonds_to_insulator_cations": 0.438, "bonds_along_the_face": 0.0, "share_with_under_four_bonds": 0.062}, "largest_force_left_ev_angstrom": 0.091, "quench_ps": 13.8, "structure_from_learned_potential": {"lattice_angstrom": [[11.81, 0.0, 0.0], [0.0, 11.81, 0.0], [0.0, 0.0, 32.765]], "sites_fractional": [["In", 0.994, 0.9943, 0.4562], ["In", 0.2887, 0.2542, 0.4607], ["In", 0.0008, 0.5068, 0.4489], ["In", 0.2515, 0.7449, 0.4423], ["In", 0.5032, 0.9888, 0.4506], ["In", 0.7534, 0.2432, 0.446], ["In", 0.571, 0.4852, 0.4584], ["In", 0.776, 0.7236, 0.4502], ["P", 0.1431, 0.3731, 0.4116], ["P", 0.3838, 0.1248, 0.407], ["P", 0.1328, 0.8913, 0.4062], ["P", 0.3945, 0.6127, 0.4119], ["P", 0.6356, 0.3729, 0.3983], ["P", 0.8816, 0.1152, 0.4059], ["P", 0.6374, 0.8632, 0.4102], ["P", 0.8855, 0.6191, 0.3962], ["In", 0.0093, 0.2551, 0.3638], ["In", 0.2561, 0.0094, 0.3601], ["In", 0.0094, 0.76, 0.3598], ["In", 0.2552, 0.5019, 0.3631], ["In", 0.4985, 0.2494, 0.3594], ["In", 0.7484, 0.995, 0.3614], ["In", 0.502, 0.7481, 0.363], ["In", 0.7532, 0.5023, 0.3559], ["P", 0.125, 0.125, 0.3154], ["P", 0.375, 0.375, 0.3154], ["P", 0.125, 0.625, 0.3154], ["P", 0.375, 0.875, 0.3154], ["P", 0.625, 0.125, 0.3154], ["P", 0.875, 0.375, 0.3154], ["P", 0.625, 0.625, 0.3154], ["P", 0.875, 0.875, 0.3154], ["In", 0.0, 0.0, 0.2703], ["In", 0.25, 0.25, 0.2703], ["In", 0.0, 0.5, 0.2703], ["In", 0.25, 0.75, 0.2703], ["In", 0.5, 0.0, 0.2703], ["In", 0.75, 0.25, 0.2703], ["In", 0.5, 0.5, 0.2703], ["In", 0.75, 0.75, 0.2703], ["P", 0.125, 0.375, 0.2253], ["P", 0.375, 0.125, 0.2253], ["P", 0.125, 0.875, 0.2253], ["P", 0.375, 0.625, 0.2253], ["P", 0.625, 0.375, 0.2253], ["P", 0.875, 0.125, 0.2253], ["P", 0.625, 0.875, 0.2253], ["P", 0.875, 0.625, 0.2253], ["In", 0.0, 0.25, 0.1802], ["In", 0.25, 0.0, 0.1802], ["In", 0.0, 0.75, 0.1802], ["In", 0.25, 0.5, 0.1802], ["In", 0.5, 0.25, 0.1802], ["In", 0.75, 0.0, 0.1802], ["In", 0.5, 0.75, 0.1802], ["In", 0.75, 0.5, 0.1802], ["P", 0.125, 0.125, 0.1352], ["P", 0.375, 0.375, 0.1352], ["P", 0.125, 0.625, 0.1352], ["P", 0.375, 0.875, 0.1352], ["P", 0.625, 0.125, 0.1352], ["P", 0.875, 0.375, 0.1352], ["P", 0.625, 0.625, 0.1352], ["P", 0.875, 0.875, 0.1352], ["In", 0.008, 0.9969, 0.0914], ["In", 0.2529, 0.2423, 0.0866], ["In", 0.0035, 0.4982, 0.0884], ["In", 0.2523, 0.7433, 0.09], ["In", 0.4934, 0.0055, 0.0904], ["In", 0.7403, 0.2606, 0.0895], ["In", 0.5072, 0.4885, 0.0903], ["In", 0.7587, 0.7404, 0.0932], ["P", 0.1278, 0.3706, 0.0412], ["P", 0.3751, 0.1123, 0.0355], ["P", 0.1264, 0.8667, 0.0461], ["P", 0.3699, 0.6002, 0.047], ["P", 0.6122, 0.3683, 0.0387], ["P", 0.8813, 0.1336, 0.055], ["P", 0.6225, 0.8638, 0.0538], ["P", 0.8699, 0.6181, 0.0434], ["In", 0.9932, 0.2435, 0.0011], ["In", 0.2832, 0.9333, 0.9975], ["In", 0.959, 0.7815, 0.0037], ["In", 0.2701, 0.474, 0.9938], ["In", 0.4935, 0.2322, 0.9812], ["In", 0.7386, 0.0096, 0.0195], ["In", 0.5232, 0.7102, 0.0123], ["In", 0.7542, 0.4835, 0.9935], ["Si", 0.9961, 0.7285, 0.4901], ["O", 0.106, 0.4998, 0.8397], ["Si", 0.0573, 0.1565, 0.7065], ["Ti", 0.2904, 0.6598, 0.7501], ["O", 0.1977, 0.4938, 0.9383], ["Si", 0.8742, 0.9995, 0.9478], ["O", 0.4118, 0.5963, 0.7213], ["O", 0.524, 0.0647, 0.6196], ["Ti", 0.8968, 0.3488, 0.5161], ["Si", 0.7558, 0.4635, 0.8091], ["O", 0.9428, 0.9255, 0.9153], ["Si", 0.9007, 0.5176, 0.6593], ["Si", 0.3809, 0.0545, 0.9118], ["O", 0.8832, 0.368, 0.4615], ["Si", 0.2354, 0.4702, 0.8255], ["O", 0.0145, 0.6709, 0.8037], ["O", 0.629, 0.571, 0.7073], ["O", 0.2116, 0.9763, 0.825], ["O", 0.236, 0.5189, 0.6448], ["O", 0.8524, 0.2927, 0.5776], ["Si", 0.158, 0.5136, 0.6852], ["O", 0.4064, 0.0417, 0.8623], ["O", 0.6222, 0.152, 0.8598], ["O", 0.047, 0.0076, 0.6315], ["Ti", 0.777, 0.1558, 0.5588], ["O", 0.6953, 0.5865, 0.8117], ["Si", 0.425, 0.9677, 0.6221], ["O", 0.4929, 0.4892, 0.6525], ["Ti", 0.6018, 0.328, 0.8769], ["Si", 0.531, 0.884, 0.7848], ["O", 0.0306, 0.533, 0.6703], ["O", 0.6997, 0.2565, 0.7062], ["O", 0.1465, 0.6282, 0.5805], ["O", 0.5244, 0.3937, 0.7253], ["O", 0.0669, 0.1505, 0.9558], ["O", 0.6657, 0.2867, 0.9283], ["O", 0.6522, 0.6303, 0.4831], ["O", 0.0291, 0.0328, 0.5152], ["O", 0.1377, 0.1907, 0.6674], ["O", 0.8159, 0.7575, 0.9559], ["Ti", 0.105, 0.8737, 0.7244], ["Si", 0.4551, 0.8206, 0.9351], ["O", 0.4834, 0.1196, 0.9323], ["Si", 0.1215, 0.1263, 0.5264], ["O", 0.5274, 0.8797, 0.736], ["O", 0.4381, 0.2648, 0.5073], ["O", 0.7382, 0.9628, 0.9532], ["O", 0.2728, 0.7736, 0.5353], ["O", 0.0795, 0.2399, 0.7456], ["Ti", 0.8072, 0.2481, 0.6686], ["O", 0.9432, 0.7052, 0.8954], ["Si", 0.7549, 0.2228, 0.9577], ["Si", 0.0233, 0.8089, 0.9139], ["Ti", 0.7962, 0.8682, 0.5799], ["O", 0.0596, 0.2561, 0.5274], ["Si", 0.7208, 0.7121, 0.7945], ["O", 0.128, 0.8551, 0.8862], ["O", 0.0845, 0.0817, 0.877], ["O", 0.887, 0.4872, 0.8188], ["O", 0.6282, 0.1821, 0.5488], ["O", 0.9243, 0.1699, 0.6917], ["O", 0.829, 0.2, 0.5085], ["O", 0.8491, 0.1337, 0.9387], ["O", 0.1815, 0.6143, 0.7173], ["O", 0.0933, 0.0283, 0.7207], ["O", 0.4943, 0.732, 0.5433], ["O", 0.0469, 0.7733, 0.5327], ["Si", 0.652, 0.038, 0.6356], ["Si", 0.0105, 0.5336, 0.8066], ["Si", 0.9568, 0.7965, 0.8005], ["O", 0.5975, 0.5771, 0.9728], ["Ti", 0.6179, 0.6455, 0.5391], ["Ti", 0.6133, 0.9987, 0.863], ["O", 0.4781, 0.2967, 0.8437], ["O", 0.554, 0.4691, 0.8961], ["O", 0.9234, 0.834, 0.4694], ["O", 0.1478, 0.8407, 0.5985], ["O", 0.7094, 0.6788, 0.8985], ["Si", 0.5624, 0.4376, 0.6142], ["O", 0.744, 0.1379, 0.627], ["O", 0.8382, 0.5326, 0.9404], ["O", 0.0726, 0.773, 0.9572], ["O", 0.9823, 0.8337, 0.7539], ["Si", 0.4003, 0.832, 0.5371], ["O", 0.2146, 0.1257, 0.4911], ["O", 0.9214, 0.831, 0.6104], ["Si", 0.8357, 0.6561, 0.9221], ["O", 0.3002, 0.4367, 0.8678], ["O", 0.8271, 0.619, 0.6789], ["O", 0.5864, 0.9973, 0.8061], ["O", 0.6028, 0.7786, 0.8021], ["O", 0.8367, 0.3178, 0.9797], ["O", 0.8676, 0.3886, 0.6719], ["Si", 0.3428, 0.9995, 0.8186], ["Ti", 0.5712, 0.6036, 0.9186], ["O", 0.1747, 0.1241, 0.5723], ["O", 0.2527, 0.3747, 0.512], ["O", 0.6288, 0.5341, 0.5843], ["O", 0.1455, 0.4066, 0.5818], ["O", 0.642, 0.3327, 0.4885], ["O", 0.7577, 0.7085, 0.7473], ["Si", 0.1374, 0.1601, 0.9142], ["O", 0.3552, 0.352, 0.9493], ["Si", 0.7194, 0.6697, 0.7025], ["O", 0.3592, 0.9259, 0.9295], ["Si", 0.5739, 0.8815, 0.6895], ["Si", 0.2577, 0.3921, 0.9131], ["O", 0.4835, 0.3605, 0.585], ["O", 0.5822, 0.7997, 0.9585], ["O", 0.6894, 0.9196, 0.6136], ["Si", 0.1292, 0.3766, 0.5339], ["O", 0.4036, 0.8824, 0.8037], ["Si", 0.216, 0.5194, 0.5964], ["O", 0.882, 0.5259, 0.6102], ["O", 0.4689, 0.8776, 0.6571], ["O", 0.0329, 0.4546, 0.5131], ["Ti", 0.7801, 0.435, 0.5866], ["Si", 0.5071, 0.5137, 0.7014], ["O", 0.284, 0.579, 0.799], ["Si", 0.5706, 0.2244, 0.5057], ["O", 0.798, 0.4586, 0.5327], ["O", 0.6776, 0.3697, 0.6265], ["O", 0.2352, 0.8076, 0.7464], ["O", 0.072, 0.8215, 0.6736], ["O", 0.5876, 0.2296, 0.7724], ["O", 0.1029, 0.6708, 0.4651], ["O", 0.187, 0.3995, 0.7102], ["O", 0.2243, 0.3659, 0.7919], ["O", 0.7272, 0.4058, 0.7653], ["O", 0.6415, 0.0011, 0.6835], ["O", 0.5449, 0.8881, 0.8976], ["Si", 0.1029, 0.9589, 0.8544], ["O", 0.3066, 0.0221, 0.637], ["O", 0.8258, 0.7795, 0.8146], ["Ti", 0.403, 0.4102, 0.5407], ["O", 0.3332, 0.5183, 0.5721], ["O", 0.5987, 0.1252, 0.4724], ["O", 0.261, 0.1062, 0.9238], ["O", 0.38, 0.1059, 0.7912], ["O", 0.8133, 0.0036, 0.5552], ["O", 0.3886, 0.7971, 0.9817], ["O", 0.4911, 0.5057, 0.5141], ["O", 0.4457, 0.6948, 0.9125], ["O", 0.9137, 0.96, 0.9935], ["O", 0.002, 0.9046, 0.8272], ["Si", 0.1335, 0.3637, 0.7542], ["Si", 0.6348, 0.3258, 0.7421], ["Ti", 0.6975, 0.8422, 0.9214], ["O", 0.7275, 0.7472, 0.5522], ["O", 0.4146, 0.8928, 0.4932], ["Ti", 0.5102, 0.1738, 0.8138], ["O", 0.6707, 0.1574, 0.9899], ["O", 0.0409, 0.4633, 0.7649], ["O", 0.1673, 0.29, 0.9021], ["O", 0.4082, 0.9114, 0.5773], ["Si", 0.1567, 0.7528, 0.5613], ["O", 0.9009, 0.6311, 0.4888], ["Si", 0.0422, 0.8706, 0.6287], ["O", 0.7402, 0.931, 0.8753], ["O", 0.6583, 0.7762, 0.6809], ["O", 0.7106, 0.3788, 0.8442], ["Ti", 0.1727, 0.092, 0.6265]]}, "structure_after_r2scan": {"lattice_angstrom": [[11.81, 0.0, 0.0], [0.0, 11.81, 0.0], [0.0, 0.0, 32.765]], "sites_fractional": [["In", 0.9955, 0.0018, 0.4565], ["In", 0.2737, 0.2581, 0.4589], ["In", 0.9946, 0.5172, 0.4483], ["In", 0.252, 0.7563, 0.4488], ["In", 0.4929, 0.9924, 0.4497], ["In", 0.7431, 0.2535, 0.4453], ["In", 0.5537, 0.4956, 0.4551], ["In", 0.7669, 0.7297, 0.4494], ["P", 0.1357, 0.3791, 0.4115], ["P", 0.3761, 0.1288, 0.4066], ["P", 0.1327, 0.8932, 0.4074], ["P", 0.3864, 0.6192, 0.413], ["P", 0.6286, 0.3792, 0.3968], ["P", 0.8774, 0.1223, 0.4077], ["P", 0.6314, 0.869, 0.4104], ["P", 0.8795, 0.6258, 0.3955], ["In", 0.0067, 0.2554, 0.3639], ["In", 0.2545, 0.0078, 0.3598], ["In", 0.011, 0.762, 0.3605], ["In", 0.2542, 0.5035, 0.3633], ["In", 0.4972, 0.248, 0.3592], ["In", 0.7501, 0.9981, 0.3621], ["In", 0.5003, 0.7485, 0.3633], ["In", 0.7533, 0.5026, 0.3554], ["P", 0.125, 0.125, 0.3154], ["P", 0.375, 0.375, 0.3154], ["P", 0.125, 0.625, 0.3154], ["P", 0.375, 0.875, 0.3154], ["P", 0.625, 0.125, 0.3154], ["P", 0.875, 0.375, 0.3154], ["P", 0.625, 0.625, 0.3154], ["P", 0.875, 0.875, 0.3154], ["In", 0.0, 0.0, 0.2703], ["In", 0.25, 0.25, 0.2703], ["In", 0.0, 0.5, 0.2703], ["In", 0.25, 0.75, 0.2703], ["In", 0.5, 0.0, 0.2703], ["In", 0.75, 0.25, 0.2703], ["In", 0.5, 0.5, 0.2703], ["In", 0.75, 0.75, 0.2703], ["P", 0.125, 0.375, 0.2253], ["P", 0.375, 0.125, 0.2253], ["P", 0.125, 0.875, 0.2253], ["P", 0.375, 0.625, 0.2253], ["P", 0.625, 0.375, 0.2253], ["P", 0.875, 0.125, 0.2253], ["P", 0.625, 0.875, 0.2253], ["P", 0.875, 0.625, 0.2253], ["In", 0.0, 0.25, 0.1802], ["In", 0.25, 0.0, 0.1802], ["In", 0.0, 0.75, 0.1802], ["In", 0.25, 0.5, 0.1802], ["In", 0.5, 0.25, 0.1802], ["In", 0.75, 0.0, 0.1802], ["In", 0.5, 0.75, 0.1802], ["In", 0.75, 0.5, 0.1802], ["P", 0.125, 0.125, 0.1352], ["P", 0.375, 0.375, 0.1352], ["P", 0.125, 0.625, 0.1352], ["P", 0.375, 0.875, 0.1352], ["P", 0.625, 0.125, 0.1352], ["P", 0.875, 0.375, 0.1352], ["P", 0.625, 0.625, 0.1352], ["P", 0.875, 0.875, 0.1352], ["In", 0.0062, 0.9983, 0.0917], ["In", 0.25, 0.2472, 0.0869], ["In", 0.0013, 0.5007, 0.0882], ["In", 0.2508, 0.744, 0.0894], ["In", 0.4942, 0.0043, 0.091], ["In", 0.7382, 0.2634, 0.0898], ["In", 0.5, 0.4938, 0.0891], ["In", 0.7579, 0.7411, 0.0925], ["P", 0.1272, 0.3771, 0.0405], ["P", 0.3717, 0.1121, 0.0373], ["P", 0.1218, 0.8682, 0.0455], ["P", 0.3614, 0.6017, 0.0439], ["P", 0.6115, 0.3737, 0.0382], ["P", 0.8819, 0.1387, 0.0553], ["P", 0.6235, 0.8669, 0.0529], ["P", 0.8692, 0.6202, 0.0416], ["In", 0.9919, 0.2498, 0.0015], ["In", 0.2763, 0.9405, 0.9986], ["In", 0.9576, 0.7845, 0.0016], ["In", 0.2528, 0.4847, 0.9875], ["In", 0.5054, 0.2221, 0.9884], ["In", 0.744, 0.0122, 0.0196], ["In", 0.5147, 0.7197, 0.0119], ["In", 0.7498, 0.4901, 0.9918], ["Si", 0.985, 0.7387, 0.4888], ["O", 0.0814, 0.5251, 0.8345], ["Si", 0.0315, 0.1802, 0.7007], ["Ti", 0.2708, 0.6844, 0.7459], ["O", 0.1609, 0.5101, 0.9348], ["Si", 0.8712, 0.0048, 0.9464], ["O", 0.3983, 0.6244, 0.7177], ["O", 0.5022, 0.0761, 0.6159], ["Ti", 0.8784, 0.3664, 0.5151], ["Si", 0.7326, 0.4817, 0.8095], ["O", 0.9336, 0.93, 0.9127], ["Si", 0.8823, 0.5455, 0.6564], ["Si", 0.3732, 0.0747, 0.9117], ["O", 0.8689, 0.3832, 0.461], ["Si", 0.2096, 0.4921, 0.8206], ["O", 0.988, 0.6932, 0.7977], ["O", 0.6135, 0.5875, 0.6938], ["O", 0.1953, 0.9977, 0.825], ["O", 0.2229, 0.5351, 0.6415], ["O", 0.8324, 0.3109, 0.5812], ["Si", 0.1411, 0.5332, 0.6807], ["O", 0.3987, 0.0515, 0.8625], ["O", 0.6099, 0.1638, 0.8581], ["O", 0.0313, 0.0252, 0.6256], ["Ti", 0.7568, 0.1735, 0.5597], ["O", 0.6704, 0.6033, 0.8163], ["Si", 0.4053, 0.9778, 0.6196], ["O", 0.4635, 0.4983, 0.6499], ["Ti", 0.591, 0.3363, 0.8782], ["Si", 0.5095, 0.9007, 0.7833], ["O", 0.0152, 0.552, 0.6642], ["O", 0.6788, 0.285, 0.7038], ["O", 0.1235, 0.636, 0.578], ["O", 0.5045, 0.4219, 0.7249], ["O", 0.0671, 0.1609, 0.9557], ["O", 0.6702, 0.2935, 0.9265], ["O", 0.6384, 0.6383, 0.4819], ["O", 0.0075, 0.0405, 0.5176], ["O", 0.1169, 0.2104, 0.6625], ["O", 0.8077, 0.7655, 0.955], ["Ti", 0.0764, 0.8975, 0.722], ["Si", 0.446, 0.835, 0.9354], ["O", 0.4737, 0.144, 0.9322], ["Si", 0.0997, 0.1369, 0.525], ["O", 0.5019, 0.8994, 0.7345], ["O", 0.42, 0.272, 0.5049], ["O", 0.7352, 0.9714, 0.9526], ["O", 0.2538, 0.7794, 0.5342], ["O", 0.0509, 0.2633, 0.7402], ["Ti", 0.7801, 0.2776, 0.6638], ["O", 0.9301, 0.7125, 0.8927], ["Si", 0.758, 0.2298, 0.9562], ["Si", 0.0139, 0.8137, 0.9107], ["Ti", 0.7741, 0.8845, 0.5781], ["O", 0.0383, 0.266, 0.5277], ["Si", 0.6956, 0.7241, 0.7949], ["O", 0.1144, 0.8623, 0.8815], ["O", 0.0639, 0.0922, 0.877], ["O", 0.8643, 0.5089, 0.8158], ["O", 0.6101, 0.1999, 0.5482], ["O", 0.9005, 0.1973, 0.6843], ["O", 0.8129, 0.2192, 0.5099], ["O", 0.8502, 0.1393, 0.9372], ["O", 0.1668, 0.6359, 0.7117], ["O", 0.0642, 0.0516, 0.7156], ["O", 0.4758, 0.7395, 0.5405], ["O", 0.031, 0.789, 0.5313], ["Si", 0.6293, 0.0541, 0.6338], ["Si", 0.9853, 0.5564, 0.8017], ["Si", 0.931, 0.8187, 0.7973], ["O", 0.5915, 0.5914, 0.9717], ["Ti", 0.6022, 0.6556, 0.5368], ["Ti", 0.601, 0.01, 0.8613], ["O", 0.4647, 0.3086, 0.845], ["O", 0.543, 0.476, 0.8975], ["O", 0.9164, 0.8425, 0.4659], ["O", 0.1304, 0.8481, 0.5981], ["O", 0.6965, 0.6932, 0.898], ["Si", 0.5384, 0.4502, 0.6124], ["O", 0.7186, 0.1554, 0.6249], ["O", 0.8235, 0.5403, 0.9371], ["O", 0.0664, 0.7783, 0.9535], ["O", 0.9509, 0.8614, 0.7508], ["Si", 0.3809, 0.8376, 0.5354], ["O", 0.1794, 0.1338, 0.4851], ["O", 0.9023, 0.849, 0.607], ["Si", 0.8236, 0.6657, 0.9204], ["O", 0.2713, 0.4578, 0.863], ["O", 0.8192, 0.6493, 0.6791], ["O", 0.5698, 0.0113, 0.8042], ["O", 0.5776, 0.7921, 0.7997], ["O", 0.8373, 0.3247, 0.9791], ["O", 0.8416, 0.4185, 0.6684], ["Si", 0.3271, 0.0179, 0.8194], ["Ti", 0.5604, 0.6131, 0.9181], ["O", 0.168, 0.1393, 0.5683], ["O", 0.2339, 0.3784, 0.5109], ["O", 0.606, 0.5469, 0.5833], ["O", 0.1304, 0.4144, 0.5813], ["O", 0.6231, 0.3402, 0.4854], ["O", 0.7289, 0.7017, 0.7482], ["Si", 0.124, 0.175, 0.9115], ["O", 0.3254, 0.3765, 0.9418], ["Si", 0.7027, 0.6869, 0.7007], ["O", 0.3567, 0.9482, 0.9329], ["Si", 0.5534, 0.9009, 0.6887], ["Si", 0.226, 0.4127, 0.9083], ["O", 0.4617, 0.3717, 0.583], ["O", 0.5724, 0.8209, 0.9594], ["O", 0.6712, 0.9342, 0.6139], ["Si", 0.1121, 0.3836, 0.5336], ["O", 0.3826, 0.9005, 0.8023], ["Si", 0.1991, 0.5306, 0.5933], ["O", 0.8547, 0.5561, 0.6079], ["O", 0.4518, 0.8897, 0.6549], ["O", 0.0177, 0.4651, 0.5134], ["Ti", 0.7597, 0.4526, 0.5866], ["Si", 0.4876, 0.5358, 0.6974], ["O", 0.2605, 0.5994, 0.7933], ["Si", 0.5535, 0.2333, 0.5038], ["O", 0.7741, 0.4714, 0.5324], ["O", 0.6538, 0.3827, 0.6252], ["O", 0.2063, 0.8296, 0.7436], ["O", 0.0455, 0.843, 0.6716], ["O", 0.5689, 0.2513, 0.7706], ["O", 0.0951, 0.6792, 0.4659], ["O", 0.1649, 0.4199, 0.7064], ["O", 0.1962, 0.3866, 0.7876], ["O", 0.7022, 0.4318, 0.7647], ["O", 0.6151, 0.0231, 0.682], ["O", 0.5343, 0.9007, 0.8968], ["Si", 0.0848, 0.9724, 0.8531], ["O", 0.2865, 0.0317, 0.6347], ["O", 0.8, 0.8001, 0.8115], ["Ti", 0.3844, 0.4193, 0.5378], ["O", 0.3132, 0.5321, 0.5672], ["O", 0.584, 0.1283, 0.4734], ["O", 0.2509, 0.1252, 0.917], ["O", 0.3646, 0.1255, 0.7925], ["O", 0.7874, 0.0201, 0.5538], ["O", 0.3777, 0.8038, 0.9809], ["O", 0.4748, 0.5123, 0.5116], ["O", 0.4384, 0.7092, 0.9125], ["O", 0.9142, 0.9643, 0.9914], ["O", 0.9836, 0.9219, 0.8246], ["Si", 0.1068, 0.3857, 0.7497], ["Si", 0.6134, 0.3502, 0.7408], ["Ti", 0.6864, 0.8537, 0.9212], ["O", 0.7067, 0.7629, 0.5501], ["O", 0.3896, 0.8921, 0.4896], ["Ti", 0.4977, 0.1907, 0.8131], ["O", 0.6764, 0.1608, 0.9887], ["O", 0.0147, 0.4863, 0.7598], ["O", 0.1407, 0.3051, 0.8971], ["O", 0.3896, 0.9202, 0.5747], ["Si", 0.1368, 0.7619, 0.5604], ["O", 0.8893, 0.6421, 0.4888], ["Si", 0.0226, 0.8881, 0.6257], ["O", 0.7276, 0.9431, 0.8742], ["O", 0.6466, 0.802, 0.6837], ["O", 0.6945, 0.3902, 0.8434], ["Ti", 0.1574, 0.1096, 0.6228]]}, "definitions": "The barrier for holes is the channel's valence edge less the insulator's, and that for electrons is the insulator's conduction edge less the channel's. By our own rule, the glass's valence edge passes over one filled level for every 20 anions, which in oxides usually puts it 0.2 to 0.7 eV under the highest, and with nitrogen can put it further. Its conduction edge passes over up to as many empty levels that are spread over fewer than ten atoms.", "run_times": ["r²SCAN and HSE06 on the channel's crystal in our DFT code (8 atoms): 28 s on 16 vCPUs (AMD EPYC).", "melt, quench and vibrations of the glass with PET-MAD, 6 runs (111 atoms): 951 to 2,157 s each on 4 vCPUs (AMD EPYC, Intel Xeon).", "r²SCAN relaxation of the glass in our DFT code, 6 runs (111 atoms): 108 to 285 s each on 16 vCPUs (AMD EPYC).", "levels of the glass in our DFT code, once with HSE06 and twice with dielectric-dependent PBE0, 6 runs (111 atoms): 272 to 908 s each on 16 vCPUs (AMD EPYC, Intel Xeon).", "melt and quench of the insulator on the channel with PET-MAD, 10 runs (250 atoms): 1,313 to 2,666 s each on 16 vCPUs (AMD EPYC).", "r²SCAN relaxation of the stack in our DFT code, 10 runs (250 atoms): 185 to 471 s each on 16 vCPUs (AMD EPYC, Intel Xeon)."]}